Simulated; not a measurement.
{"formula": "BaHI3O9", "space_group": "P2_1/c", "property": "point defect", "of": {"defect": "F on O's site", "site": ["O", "4e", 0.3375, 0.7019, 0.7367]}, "method": {"name": "HSE06 supercell at one k-point, with the atoms held where r²SCAN left them after a search in PBEsol, and corrected for its size", "program": "VASP 6.6.1, with our DFT code for the band gap and the permittivities, and pydefect 0.10.1 for the correction"}, "notes": ["The remaining notes are on the crystal's structure and ground state.", "The gap in r²SCAN is typically 20 to 30% too narrow, by our tests.", "With spin–orbit coupling a gap in r²SCAN is usually too narrow, so it needn't be nearer the real one than the gap without."], "caution": "Some of these results are doubtful; see the notes after them.", "values": {"host_band_gap_eV": 4.74, "stable_charges": [1, -1], "transition_levels": [{"charges": "+1/-1", "above_valence_band_eV": 2.71, "below_conduction_band_eV": 2.02}]}, "structure": {"cell": {"a": 7.793, "b": 8.038, "c": 13.849, "beta": 92.76}, "sites": [["Ba", "4e", 0.1513, 0.2041, 0.001], ["H", "4e", 0.2817, 0.6635, 0.6759], ["I", "4e", 0.0299, 0.5095, 0.2318], ["I", "4e", 0.3219, 0.6696, 0.9667], ["I", "4e", 0.4335, 0.2054, 0.2715], ["O", "4e", 0.0071, 0.1889, 0.6701], ["O", "4e", 0.0527, 0.5469, 0.6526], ["O", "4e", 0.1623, 0.1031, 0.3287], ["O", "4e", 0.1804, 0.5526, 0.0415], ["O", "4e", 0.2329, 0.6277, 0.4874], ["O", "4e", 0.3375, 0.7019, 0.7367], ["O", "4e", 0.3378, 0.1005, 0.8045], ["O", "4e", 0.4031, 0.2152, 0.1421], ["O", "4e", 0.485, 0.1758, 0.4524]], "relaxed_in": "r²SCAN", "starting_structure": "a measured one from the Crystallography Open Database"}, "ground_state": {"method": "r²SCAN", "program": "our DFT code", "energy_above_hull_meV_per_atom": 0, "magnetic_order": "none"}, "notes_on_the_results": {"notes": ["Charges from +1 to −1 were calculated, in a supercell of 112 atoms whose images lie 11.2 Å apart. There, at one mean-value k-point, away from Γ, VASP relaxed 14 defect structures with PBEsol, and then, with r²SCAN, the best at each charge that the defect held. A relaxation stops, often at its first step in the second functional, once it is predicted to gain under 4 meV more in the first or 8 meV in the second, and that gain is counted. One that runs out of steps may have up to 50 meV left. The size correction (after Kumagai and Oba) uses a static permittivity of 9.0 to 11.4 by axis. Of three sites it is on the one that is lowest at a charge of +1, by 0.08 and 0.15 eV in PBEsol. Its other charges were started only there, and on another site its levels may differ. Of the nine sites that O has, only three were calculated.", "VASP then ran HSE06 on three of the defect's structures and on the perfect cell, with the atoms held. Those are the states that were stable in r²SCAN or might become so, and the hybrid hasn't tested any other charge. The valence-band top is the perfect cell's highest level, moved by r²SCAN's step from its k-point to the true top, and the gap of 4.7 eV is HSE06's by our DFT code. These values leave out spin–orbit coupling, which narrows the ground state's gap by 0.11 eV.", "As the Fermi level rises through the gap, the defect's charge goes from +1 to −1. (+1/−1) lies 2.71 eV above the valence-band top and 2.02 eV below the conduction-band bottom. It takes more than one electron at once (negative U), and there the charge 0 lies 0.30 eV higher.", "Counting from the valence-band top, the study from r²SCAN's energies, in the same gap, has (+1/−1) at 2.69 eV.", "At a charge of +1, it has 1 H at 1.67 Å and 1 I at 2.06 Å, where O had 1 H at 0.98 Å and 1 I at 1.94 Å, and one H atom has moved 1.0 Å away from the defect's site. At a charge of −1, it has 1 H at 1.04 Å, where O had 1 H at 0.98 Å, and lies 2.1 Å off the site, and one H atom has moved 1.2 Å away from the defect's site.", "At a charge of −1 it has moved so far that it is really an interstitial beside a vacancy. Only the nearest neighbours are listed, so longer bonds may be left out.", "HSE06 often makes so wide a gap too narrow, by a few tenths of an eV or, in the widest, by over 2 eV, so levels may lie further from one edge or both than is given, and one just inside the true gap may be missed.", "The remaining notes are on the crystal's structure and ground state.", "The ground state's band edges weren't searched for again with spin–orbit coupling, so its gap with that may be too wide."], "on_the_method": {"known_error": "Twenty donors' levels were 0.13 eV from measured ones on average, but the eight deeper than 0.1 eV were 0.3 off and the worst 1.2."}}, "run_times": {"this_property": ["Our DFT code, r²SCAN single point (56 atoms, 12 k-points): 9 s on 16 vCPUs (AMD EPYC).", "Our DFT code, HSE06 single point with band energies (56 atoms, 8 k-points, bands at 2 k-points): 4.8 min on 32 vCPUs (AMD EPYC).", "Our DFT code, r²SCAN single point with band energies (56 atoms, 24 k-points, bands at 4 k-points): 20 s on 16 vCPUs (AMD EPYC).", "Our DFT code, r²SCAN DFPT Γ-point phonons, permittivity and Born charges with their ground state (56 atoms, 12 k-points, further k-points of its own for the field's response): 9.4 min on 16 vCPUs (Intel Xeon).", "pydefect, finite-size charge corrections, 14 runs: 2 s each on 4 vCPUs, summing to 28 s.", "Its runs, timed or not, include those on the perfect crystal, and the semilocal search for the defect's structures."]}}